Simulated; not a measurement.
{"formula": "Mg2(BO3)F", "space_group": "Pnma", "property": "doping limits", "method": {"name": "r²SCAN supercells of the charged native defects, at one k-point, corrected for their size, and set against HSE06's band edges", "program": "VASP 6.6.1, with our DFT code for the band edges and the permittivity, and pydefect 0.10.1 for the correction", "known_error": "Where two crystals' limits differed by 0.75 eV or more, the one with the lower value had reached the higher measured carrier density in 26 of 26 p-type pairs, mostly against three oxides, and 36 of 47 n-type ones, and in wide gaps the limits can be too hopeful by 0.7 eV or more."}, "notes": ["The limits are from vacancies of Mg, B, O and F; the vacancy of a whole BO₃ ion; interstitial Mg, B, O and F; the antisites F on O, F on Mg, F on B, O on Mg, O on B, Mg on F, Mg on O, B on F, B on O, B on Mg, O on F and Mg on B. Net charges are in brackets, with any spin. With its electrons paired, each is taken at its usual charges, or, if it has none, at growing charges of both signs, up to one that is too great for it, and beyond 4 only as far as its ions' full charges lead. Unpaired electrons are tried where one of those states has a level for them. A listed state needn't be the defect's stable one anywhere in the gap, and at a high charge may include carriers that the host traps beside it. No molecular ion was calculated as an interstitial. The supercell has 112 atoms, and its images lie 11.2 Å apart. There, at one mean-value k-point, away from Γ, VASP relaxed 186 defect structures with PBEsol, and then, with r²SCAN, each defect's best at each charge that it held. A relaxation stops, often at its first step in the second functional, once it is predicted to gain under 4 meV more in the first or 8 meV in the second, and that gain is counted. One that runs out of steps may have up to 50 meV left. The size correction (after Kumagai and Oba) uses a static permittivity of 5.9 to 9.1 by axis.", "A limit is the Fermi level at which the first of these native defects costs nothing, and says nothing of whether a dopant dissolves or is shallow. The growth may be as rich in F as the element is at 0 K, and isn't limited by the hot gas.", "The remaining notes are on the crystal's structure and ground state.", "The gap in r²SCAN is typically 20 to 30% too narrow, by our tests."], "caution": "Some of these results are doubtful; see the notes after them.", "values": {"host_band_gap_eV": 6.54, "p_type_limit_above_valence_band_eV": null, "n_type_limit_below_conduction_band_eV": 1.75, "growth_for_these_limits": "the best for each doping", "are_only_lower_bounds": true}, "structure": {"cell": {"a": 9.328, "b": 3.091, "c": 9.41}, "sites": [["Mg", "4c", 0.1017, 0.25, 0.1813], ["Mg", "4c", 0.1345, 0.25, 0.57], ["B", "4c", 0.173, 0.25, 0.87], ["O", "4c", 0.0285, 0.25, 0.8571], ["O", "4c", 0.2387, 0.25, 0.0025], ["O", "4c", 0.2569, 0.25, 0.7483], ["F", "4c", 0.0081, 0.25, 0.39]], "relaxed_in": "r²SCAN", "starting_structure": "a measured one from the Crystallography Open Database"}, "ground_state": {"method": "r²SCAN", "program": "our DFT code", "energy_above_hull_meV_per_atom": 4, "magnetic_order": "none"}, "notes_on_the_results": {"notes": ["Aligned by the mean electrostatic potential, HSE06's valence-band top lies 0.91 eV below r²SCAN's, and its conduction-band bottom 0.25 eV above r²SCAN's, whose gap is 5.38 eV with the supercell's settings. The chemical potentials are bounded by the crystal's competing phases, calculated in our DFT code with r²SCAN at 0 K, and by O₂ at 1000 K and 1 bar, with free energies from CODATA and the NIST-JANAF tables. Any lower form of its own formula is ignored. These energies put the crystal 4 meV per atom above its competing phases of other formulas, which is within the functional's error, so it is taken as level with them, which narrows the chemical potentials' range or fixes them.", "p-type limit: not settled, since a calculation gave no energy for B on Mg (+), which might pin first. The structures that did settle put it at 0.86 eV or more, counted from the valence-band top into the gap. With the Fermi level at that value, F on O (+) costs nothing. This is with chemical potentials, counted from the elements at 0 K, of −4.85 eV for Mg, −5.33 eV for B, −1.10 eV for O and −3.42 eV for F, in equilibrium with O₂ gas at 1000 K and 1 bar, solid Mg₃(BO₃)F₃ from the Materials Project, solid Mg₅(BO₃)₃F from the Materials Project and solid MgO from the Materials Project.", "In that growth, with the Fermi level at the valence-band top, the formation energies, in the order in which the donors would pin it, are −0.86 eV for F on O (+), −1.06 eV for interstitial Mg (2+), −1.17 eV for interstitial B (3+), −0.34 eV for the F vacancy (+), −0.61 eV for the O vacancy (2+), −0.83 eV for the BO₃ vacancy (3+), −0.67 eV for Mg on O (4+), −0.48 eV for Mg on F (3+), 1.58 eV for B on F (4+), 2.16 eV for B on O (5+), 3.02 eV for B on O (4+, spin 1/2), 2.30 eV for Mg on O (3+, spin 1/2), 2.21 eV for the BO₃ vacancy (2+, spin 1/2), 3.52 eV for B on O (3+), 2.52 eV for Mg on F (2+, spin 1/2), 3.98 eV for B on F (3+, spin 1/2), 4.10 eV for Mg on O (2+), 2.18 eV for the O vacancy (+, spin 1/2), 6.00 eV for B on F (2+), 6.45 eV for B on O (2+, spin 1/2), 3.44 eV for interstitial F (+), 7.74 eV for F on B (2+), 4.31 eV for O on B (+), 5.81 eV for O on Mg (+, spin 1/2), 6.21 eV for Mg on F (+), 7.31 eV for F on B (+, spin 1/2), 9.06 eV for Mg on O (+, spin 1/2) and 10.25 eV for B on O (+). Where a defect costs more at a greater charge, by these energies it never takes that charge with the Fermi level in the gap. F on O (+) has 1 B at 1.45 Å and 2 Mg at 2.15 Å, where O had 1 B at 1.35 Å and 2 Mg at 2.00 Å.", "n-type limit: 1.75 eV, counted from the conduction-band bottom into the gap. With the Fermi level there, O on F (−) costs nothing. This is with chemical potentials, counted from the elements at 0 K, of −1.37 eV for Mg, −0.12 eV for B, −4.58 eV for O and −5.16 eV for F, in equilibrium with solid Mg₃(BO₃)F₃ from the Materials Project, solid Mg₅(BO₃)₃F from the Materials Project, solid MgO from the Materials Project and solid B₆O from the Materials Project.", "In that growth, with the Fermi level at the conduction-band bottom, the formation energies, in the order in which the acceptors would pin it, are −1.75 eV for O on F (−), −2.60 eV for the Mg vacancy (2−), −0.85 eV for interstitial O (2−), −1.27 eV for F on Mg (3−), −1.31 eV for O on Mg (4−), 0.35 eV for F on B (4−), 0.36 eV for the B vacancy (3−), 1.22 eV for O on Mg (3−, spin 1/2), 0.63 eV for interstitial F (−), 2.87 eV for O on B (4−, spin 1/2), 0.80 eV for the F vacancy (−), 2.66 eV for F on B (3−, spin 1/2), 4.44 eV for Mg on O (4−), 3.56 eV for B on O (3−), 2.61 eV for the B vacancy (2−, spin 1/2), 2.69 eV for F on Mg (2−, spin 1/2), 7.06 eV for O on B (5−), 4.54 eV for Mg on O (3−, spin 1/2), 1.55 eV for Mg on B (−), 3.41 eV for B on O (2−, spin 1/2), 5.15 eV for Mg on F (3−), 7.26 eV for B on F (4−), 5.69 eV for B on F (3−, spin 1/2), 2.03 eV for the Mg vacancy (−, spin 1/2), 4.19 eV for O on Mg (2−), 6.77 eV for O on B (3−), 4.75 eV for Mg on O (2−), 5.06 eV for B on F (2−), 5.68 eV for Mg on F (2−, spin 1/2), 2.98 eV for interstitial O (−, spin 1/2), 7.95 eV for F on B (2−), 4.04 eV for B on O (−), 8.60 eV for O on B (2−, spin 1/2), 4.79 eV for Mg on F (−), 5.37 eV for B on F (−, spin 1/2), 5.85 eV for Mg on O (−, spin 1/2), 7.10 eV for F on Mg (−), 8.03 eV for O on Mg (−, spin 1/2), 11.24 eV for O on B (−) and 11.52 eV for F on B (−, spin 1/2). Where a defect costs more at a greater charge, by these energies it never takes that charge with the Fermi level in the gap. For a lower form of O on B (5−) there is only a rough estimate from PBEsol, by which it would pin the Fermi level later. O on F (−) has 4 Mg at 1.94 to 1.97 Å, where F had 4 Mg at 2.06 to 2.15 Å.", "HSE06 often falls short in a gap this wide. DD-RSH-CAM, a hybrid whose exact exchange follows the crystal's screening in r²SCAN, puts the band edges 9.3 eV apart, by our DFT code and without spin–orbit coupling. In oxides that is often 0.5 eV or more too wide. With its edges in place of HSE06's, the same defects would give an n-type limit of 2.46 eV. That can't be trusted across so large a difference, but the limits from HSE06 are probably too hopeful.", "F on Mg (+), F on B (4+), F on B (3+), O on Mg (2+), O on Mg (4+), O on Mg (3+), O on B (3+) and O on B (2+) are left out, since each doesn't hold that charge here, and takes electrons from the valence band or from distant atoms. Whether a defect holds a charge was tested only in PBEsol or r²SCAN, so a state that is left out might be held with the Fermi level between r²SCAN's band edge and HSE06's."]}, "run_times": {"this_property": ["Our DFT code, r²SCAN single point (28 atoms, 32 k-points): 9 s on 4 vCPUs (AMD EPYC).", "Our DFT code, HSE06 single point with band energies (28 atoms, 24 k-points, bands at 2 k-points): 66 s on 16 vCPUs (AMD EPYC).", "Our DFT code, r²SCAN single point with band energies (28 atoms, 108 k-points, bands at 4 k-points): 21 s on 4 vCPUs (AMD EPYC).", "Our DFT code, r²SCAN DFPT Γ-point phonons, permittivity and Born charges with their ground state (28 atoms, 32 k-points, further k-points of its own for the field's response): 67 s on 16 vCPUs (AMD EPYC).", "pydefect, finite-size charge corrections, 254 runs: 2 to 4 s each on 4 vCPUs (AMD EPYC), summing to 11 min.", "Our DFT code, r²SCAN DFPT permittivity and Born charges with their ground state (28 atoms, 32 k-points, further k-points of its own for the field's response): 15 s on 16 vCPUs (AMD EPYC).", "Our DFT code, RPA@r²SCAN dielectric matrix at one q-point with its ground state (28 atoms, 3 k-points, 1,132 empty bands, 150 eV screening cutoff): 23 s on 16 vCPUs (AMD EPYC).", "Our DFT code, DD-RSH-CAM single point (28 atoms, 24 k-points): 58 s on 16 vCPUs (AMD EPYC).", "Our DFT code, DD-RSH-CAM's screened stand-in single point with band energies (28 atoms, 24 k-points, bands at 2 k-points): 1.7 min on 16 vCPUs (AMD EPYC).", "Its runs, timed or not, include those on the perfect crystal, and any on an element, but not those behind its hull of competing phases."]}}